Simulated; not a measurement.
{"formula": "Na3TlCl6", "space_group": "C2", "property": "Bader charges", "method": {"name": "r²SCAN+rVV10, with Bader's analysis of the density", "program": "our DFT code", "known_error": "In our tests on over 100 crystals, our DFT code's and VASP's mean charges of an element differed by 0.01 e in the median, and by about 0.3 e at most, in perchlorates, where our DFT code's match a calculation with all the electrons."}, "notes": ["A Bader charge is not an oxidation state: in a salt it's usually smaller, and in an alloy it also counts how the atoms share the space.", "Our own script averages the atoms' charges, and gives any maximum of the density on a bond between two like atoms of a non-metal or metalloid to those atoms.", "The values leave out spin–orbit coupling.", "The remaining notes are on the crystal's structure and ground state.", "The gap of a halide in r²SCAN+rVV10 is typically 25 to 35% too narrow, by our tests."], "values": {"mean_charges_e": {"Na": 0.88, "Tl": 1.39, "Cl": -0.67}, "mean_basin_volumes_Å3": {"Na": 9.0, "Tl": 17.6, "Cl": 34.1}}, "structure": {"cell": {"a": 6.836, "b": 11.711, "c": 6.74, "beta": 109.97}, "sites": [["Na", "2a", 0, 0, 0], ["Na", "2a", 0, 0.3305, 0], ["Na", "2b", 0, 0.4932, 0.5], ["Tl", "2a", 0, 0.6681, 0], ["Cl", "4c", 0.2337, 0.509, 0.2387], ["Cl", "4c", 0.2315, 0.6647, 0.7653], ["Cl", "4c", 0.2403, 0.8275, 0.2346]], "relaxed_in": "r²SCAN+rVV10", "starting_structure": "a calculated one, made by putting other elements into a structure from the Materials Project or the Crystallography Open Database and relaxing it with the learned potential PET-OMat"}, "ground_state": {"method": "r²SCAN+rVV10", "program": "our DFT code", "energy_above_hull_meV_per_atom": 4, "magnetic_order": "none"}, "run_times": {"this_property": ["Our DFT code, r²SCAN+rVV10 single point with Bader charges (10 atoms, 180 k-points): 8 s on 16 vCPUs (AMD EPYC)."]}}